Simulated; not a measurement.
{"formula": "Sr3Ag2Au", "space_group": "Cmmm", "property": "electric field gradients and quadrupole couplings", "method": {"name": "r²SCAN", "program": "dft", "known_error": "These runs use's own PAW data, which differ from the ground state's."}, "notes": ["The gradients are for atoms at rest. Vzz is the tensor's principal value of largest size. A coupling is the size of eQVzz/h, for the isotope's tabulated quadrupole moment Q (Stone, IAEA, INDC(NDS)-0833, 2021). A site's number counts its element's sites in the structure's order.", "Spin–orbit coupling is left out, which can move the gradients at and beside Au. In our tests it moved some heavy elements' by next to nothing, and Bi's in Bi₂Se₃ by over half."], "caution": "Some of these results are doubtful; see the notes after them.", "structure": {"cell": {"a": 5.454, "b": 16.394, "c": 3.869}, "sites": [["Sr", "2a", 0, 0, 0], ["Sr", "4i", 0, 0.3385, 0], ["Ag", "4j", 0, 0.1726, 0.5], ["Au", "2c", 0.5, 0, 0.5]], "relaxed_in": "r²SCAN", "starting_structure": "a calculated one from the Alexandria database"}, "values": {"sites": {"Sr1": {"Vzz_1e21_V_per_m2": 1.28, "asymmetry": 0.14, "isotope": "87Sr", "quadrupole_coupling_size_MHz": 9.43, "highest_NQR_line_MHz": 1.57}, "Sr2": {"Vzz_1e21_V_per_m2": 0.59, "asymmetry": 0.87, "isotope": "87Sr", "quadrupole_coupling_size_MHz": 4.32, "highest_NQR_line_MHz": 0.673}, "Ag": {"Vzz_1e21_V_per_m2": -0.48, "asymmetry": 0.25}, "Au": {"Vzz_1e21_V_per_m2": -2.92, "asymmetry": 0.91, "Vzz_axis": "along a", "isotope": "197Au", "quadrupole_coupling_size_MHz": 38.7, "highest_NQR_line_MHz": 21.9}}}, "ground_state": {"method": "r²SCAN", "program": "dft", "energy_above_hull_meV_per_atom": 61, "magnetic_order": "none"}, "notes_on_the_results": {"notes": ["By Löwdin's projections in the DFT code, Au's d orbitals hold 9.70 electrons, and dxy + dx²−y² − (dxz + dyz)/2 − dz² is 0.00, with z along the axis of Vzz. These counts move charge from anions to cations, so they compare only between sites with like neighbours, and to about 0.03 electron. A positive imbalance makes Vzz more positive, but uneven p orbitals, which aren't counted, often outweigh it.", "The gradient at Au is less sure than the known error says. Those of linear gold(I) were 11 to 38% too small, and those of square-planar gold(III) up to 1.9 mm/s off, most of all where the measured one is near zero.", "At Sr1, Sr2 and Ag, a coarser mesh of k-points may change the gradient by up to a quarter, or by 0.04 × 10²¹ V/m² where it is small.", "Where the asymmetry is near 1, Vzz's sign and axis say little."]}, "run_times": {"this_property": ["r²SCAN single point with electric field gradients (6 atoms, 2,304 k-points): 53 s on 4 vCPUs (Intel Xeon).", "r²SCAN single point with electric field gradients on a coarser k-mesh as a check (6 atoms, 1,080 k-points): 30 s on 4 vCPUs (Intel Xeon).", "r²SCAN single point (6 atoms, 486 k-points): 23 s on 4 vCPUs (AMD EPYC).", "Together these used 7.1 vCPU-minutes."]}}